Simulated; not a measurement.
{"material": "amorphous Fe₇₂Si₁₄P₇Ta₇", "nominal_atomic_percent": {"Fe": 72.0, "P": 7.0, "Si": 14.0, "Ta": 7.0}, "how_its_cells_were_made": "The learned potential PET-OMat-S 1.0 cooled 4 melts of about 100 atoms (starting temperature 1700 to 1800 K) at 19 to 58 K/ps, with its pressure corrected to DFT's, to 45% of their starting temperature, and then to 300 K in a few ps. VASP, in r²SCAN at one k-point, with collinear spin from a ferromagnetic start, then relaxed each glass's atoms and volume at 0 K. So fast a quench leaves more disorder than a real glass has, and the composition may really crystallise or unmix.", "cell": "Number 3 of 4. One cell's values scatter about the glass's.", "atoms_in_the_cell": {"Fe": 72, "P": 7, "Si": 14, "Ta": 7}, "structure": {"method": "A learned potential's quench, relaxed in r²SCAN by VASP.", "cubic_cell_side_angstrom": 10.71, "positions_angstrom": {"Fe": [[8.37, 3.33, 4.98], [1.18, 8.21, 9.76], [7.02, 2.68, 1.72], [2.98, 5.23, 3.69], [6.19, 4.36, 8.38], [9.86, 7.49, 5.09], [9.86, 9.64, 6.65], [0.23, 7.54, 7.43], [4.19, 6.81, 1.97], [0.8, 2.41, 8.62], [0.4, 8.4, 3.03], [5.0, 0.87, 10.5], [4.43, 2.57, 8.55], [9.31, 3.91, 9.1], [0.67, 4.26, 2.55], [4.6, 3.43, 4.14], [6.81, 0.26, 1.68], [9.42, 2.77, 0.51], [2.75, 0.62, 1.39], [2.78, 2.98, 2.62], [7.85, 8.95, 5.35], [9.66, 6.41, 2.66], [7.6, 4.55, 0.22], [8.39, 0.98, 5.86], [9.28, 1.47, 2.76], [6.34, 1.22, 7.77], [3.15, 9.7, 10.11], [10.27, 8.53, 0.74], [1.12, 1.44, 3.42], [6.35, 4.01, 5.88], [7.35, 2.16, 9.85], [3.29, 7.04, 10.44], [3.79, 4.77, 9.59], [1.16, 4.45, 10.12], [6.97, 10.51, 9.65], [5.7, 6.06, 10.61], [3.64, 1.17, 4.19], [0.4, 4.93, 7.6], [5.28, 5.81, 4.12], [4.16, 4.79, 6.32], [4.32, 10.62, 8.01], [5.62, 8.68, 7.08], [10.01, 6.54, 9.42], [0.73, 10.63, 10.34], [8.25, 6.91, 0.47], [8.34, 7.71, 7.29], [5.98, 10.67, 5.63], [5.05, 4.44, 1.85], [3.33, 2.84, 0.3], [6.38, 1.8, 4.05], [2.68, 1.61, 7.02], [1.07, 6.57, 1.19], [2.96, 8.24, 7.79], [9.52, 9.14, 9.14], [2.16, 9.95, 3.43], [6.33, 6.46, 6.33], [4.61, 6.45, 8.09], [4.48, 10.12, 2.69], [0.09, 1.17, 6.12], [3.72, 9.73, 5.68], [8.94, 4.1, 2.74], [10.01, 3.12, 6.71], [2.01, 6.05, 6.15], [3.02, 7.76, 3.73], [0.95, 2.1, 0.81], [7.01, 8.09, 9.2], [1.48, 8.5, 5.51], [7.84, 6.2, 4.39], [10.34, 5.03, 4.94], [2.29, 8.78, 1.36], [9.11, 0.43, 0.52], [10.12, 10.2, 4.3]], "P": [[1.83, 0.21, 5.38], [6.79, 4.15, 3.55], [8.02, 9.17, 0.35], [10.4, 2.86, 4.31], [7.67, 5.97, 9.07], [7.66, 10.67, 3.89], [4.79, 8.47, 9.25]], "Si": [[7.64, 9.98, 7.49], [2.78, 4.97, 1.22], [5.53, 3.41, 10.52], [6.65, 6.6, 2.21], [0.29, 10.52, 1.94], [4.05, 7.24, 5.8], [4.81, 1.8, 2.12], [2.66, 1.17, 9.54], [1.97, 6.26, 8.64], [1.06, 6.44, 3.87], [4.78, 2.06, 6.13], [7.84, 2.9, 7.41], [9.92, 5.07, 0.69], [2.48, 3.91, 7.82]], "Ta": [[8.42, 8.66, 2.73], [8.71, 5.36, 6.87], [1.95, 3.29, 5.26], [1.35, 10.16, 7.88], [9.39, 1.05, 8.55], [5.73, 8.34, 4.07], [5.6, 8.69, 0.87]]}}, "density": {"method": "The volume that VASP's r²SCAN gave after the learned potential's quench.", "known_error": "Against 31 measured amorphous metals it was 3% high on average, and its root-mean-square error in a change was 9%.", "g_per_cm3": 7.97}}